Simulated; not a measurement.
{"formula": "IrGa", "space_group": "Pm-3m", "property": "phonon-limited electrical resistivity", "method": {"name": "Harmonic phonons and their coupling to the electrons by linear response in PBEsol, with spin–orbit coupling, and then the Boltzmann equation, whose result our own script scales to the converged plasma energy", "program": "dft", "known_error": "In our tests on 16 heavy metals it gave 0.6 to 1.3 times the measured resistivities, and typically 0.85 times."}, "notes": ["The mesh of phonons stands for a supercell 13 Å wide. The electrons' smearing of 0.4 eV, with which the phonons were calculated, can hide a weak charge-density wave. For the sums over the Fermi surface, the phonons and their coupling were interpolated onto a much denser mesh.", "The wire is a square one along an edge of the cubic cell, whose walls scatter every electron diffusely. Wires in other directions may differ: in our two tests on cubic metals, they gave up to 7% more in NiAl, and about twice as much in ReO₃.", "In our tests on 19 superconductors, which were without spin–orbit coupling, λ in PBEsol missed the value inferred from experiment by a factor of 1.4 on average.", "It's in PBEsol since we don't run r²SCAN's linear response with spin–orbit coupling.", "The remaining notes are on the crystal's structure and ground state.", "A real form can lie above another if it is made at high pressure or temperature. DFT can also misrank two forms, as r²SCAN puts rutile above anatase, and hcp Co above bcc."], "caution": "Some of these results are doubtful; see the notes after them.", "structure": {"cell": {"a": 3.026}, "sites": [["Ir", "1a", 0, 0, 0], ["Ga", "1b", 0.5, 0.5, 0.5]], "relaxed_in": "r²SCAN", "starting_structure": "a measured one from the Crystallography Open Database"}, "values": {"resistivity_300K_microohm_cm": 12, "resistivity_rise_300K_percent_per_K": 0.35, "resistivity_77K_microohm_cm": 2.6, "resistivity_of_8nm_wire_along_best_of_three_axes_300K_microohm_cm": 39, "current_weighted_mean_free_path_300K_nm": 18, "drude_lifetime_300K_fs": 17, "electronic_thermal_conductivity_by_wiedemann_franz_300K_W_per_m_K": 59, "plasma_energy_eV": 4.7, "root_mean_square_fermi_speed_1e6_m_per_s": 0.69, "states_of_both_spins_at_fermi_level_per_eV_per_atom": 0.25, "electron_phonon_coupling_lambda": 0.22, "transport_electron_phonon_coupling": 0.24, "phonon_energy_below_which_half_of_the_transport_coupling_lies_meV": 9.5, "phonon_energy_below_which_half_of_the_resistivity_at_77K_lies_meV": 9.0}, "ground_state": {"method": "r²SCAN", "program": "dft", "energy_above_hull_meV_per_atom": 11, "magnetic_order": "none"}, "notes_on_the_results": {"notes": ["The values aren't for the structure given, but for the one to which it relaxes again in PBEsol without spin–orbit coupling, where its volume is 0.6% smaller.", "In μΩ cm, the resistivity is 1207 times the transport coupling, λ_tr, over the square of the plasma energy in eV, times 0.98 for how fully 300 K excites the phonons, and times 0.98 for the rest: the current favours the states that scatter least, and the bands change within kT of the Fermi level. The rise with temperature and the value at 77 K are by Ziman's formula, which at 77 K lay 10 to 80% above the full Boltzmann equation in our tests.", "The mean free path isn't scaled to the converged plasma energy, and its convergence with the mesh for the Fermi surface wasn't checked. With an eighth of the points on the mesh for the Fermi surface, the resistivity comes out 1% lower, and the wire's differs by under 1%. The full mesh's density of states is within 3% of the converged one. The phonons' own mesh wasn't refined. At q = (0.5, 0, 0) and q = (0.5, 0.5, 0) in the reciprocal axes of the cell that is given, where a distortion would double the primitive cell, the phonons are merely interpolated, so an instability there could be missed.", "The remaining notes are on the crystal's structure and ground state.", "The crystal lies 11 meV per atom above another structure of this formula, one built by analogy with a form of ZrIr, in space group C2/m."]}, "run_times": {"this_property": ["PBEsol single point (2 atoms, 500 k-points): 3 s on 4 vCPUs (AMD EPYC).", "PBEsol relaxation, 2 runs (2 atoms): 6 s (3,456 k-points, 5 steps) and 9 s (8,788 k-points, 4 steps) on 4 vCPUs (AMD EPYC).", "PBEsol+SOC DFPT electron–phonon coupling with its ground state, Boltzmann resistivity and Eliashberg equations (2 atoms, 1,458 k-points, 54-point q-mesh, 27,648-point fine k- and q-mesh): 8.1 min on 60 vCPUs (Intel Xeon).", "Together these used 8.1 vCPU-hours."]}}